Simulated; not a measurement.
{"formula": "Cu2PdGeSe4", "space_group": "I-42m", "property": "Bader charges", "method": {"name": "r²SCAN, with Bader's analysis of the density", "program": "our DFT code", "known_error": "In our tests on over 100 crystals, our DFT code's and VASP's mean charges of an element differed by 0.01 e in the median, and by about 0.3 e at most, in perchlorates, where our DFT code's match a calculation with all the electrons."}, "notes": ["A Bader charge is not an oxidation state: in a salt it's usually smaller, and in an alloy it also counts how the atoms share the space.", "Our own script averages the atoms' charges, and gives any maximum of the density on a bond between two like atoms of a non-metal or metalloid to those atoms.", "Electrons between the atoms, as in an electride, count as an atom's unless the density has a maximum there."], "structure": {"cell": {"a": 5.711, "c": 10.655}, "sites": [["Cu", "4d", 0, 0.5, 0.25], ["Pd", "2a", 0, 0, 0], ["Ge", "2b", 0, 0, 0.5], ["Se", "8i", 0.2438, 0.2438, 0.3704]], "relaxed_in": "r²SCAN", "starting_structure": "a calculated one from the Alexandria database"}, "values": {"mean_charges_e": {"Cu": 0.46, "Pd": 0.14, "Ge": 0.92, "Se": -0.5}, "mean_basin_volumes_Å3": {"Cu": 14.8, "Pd": 21.6, "Ge": 16.6, "Se": 26.5}}, "ground_state": {"method": "r²SCAN", "program": "our DFT code", "energy_above_hull_meV_per_atom": 93, "magnetic_order": "none"}, "run_times": {"this_property": ["Our DFT code, r²SCAN single point with Bader charges (8 atoms, 600 k-points): 53 s on 4 vCPUs (Intel Xeon)."]}}